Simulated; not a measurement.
{"formula": "Hf2MnCo6", "space_group": "Fmmm", "property": "relaxed structure and formation energy", "method": {"name": "r²SCAN", "program": "dft", "known_error": "On magnetic metals in our tests, it missed measured formation enthalpies by 0.08 eV per atom and volumes by 2% on average. Its competing phases and elements may have used any of our builds. Put on one zero, their energies agreed within 0.13 meV per atom in nine of ten, but about one magnetic run in fifty ended in another state."}, "notes": ["A learned potential took the relaxation's first steps, and DFT finished it. No distortion of lower symmetry was looked for, except any that an order of spins or orbitals brings, so the crystal may be unstable against one.", "The values with spin–orbit coupling rest on a further run, with no atom moved and the spins started along c. All the others leave it out.", "The hull is built from a list of measured and predicted phases of these elements, in the same method. Most of those were relaxed by a learned potential and then loosely by DFT, which in a few left the potential's cell as it was.", "In our tests the cohesive energies of 22 transition metals missed by 0.4 eV per atom on average, and a compound carries its elements' errors in proportion.", "The states at the Fermi level are averaged over about 0.1 eV.", "A label such as Co1 counts that element's sites, in the structure's order.", "The formation energy is relative to hcp Hf, antiferromagnetic δ-Mn (lower in r²SCAN than its usual form) and ferromagnetic fcc Co (lower in r²SCAN than its usual form).", "Our list of phases has no other structure of this formula, so none was compared.", "r²SCAN puts the magnetic metals Cr, Fe and Co too low in energy beside many of their compounds, so one that has been made can seem unstable, most of all where that element is among its competing phases. In our tests, the formation energies of CoSb, Co₂P, Zr₂Co, HfCo₂, FeGe, FeSi and Cr₃Si lay about 0.1 to 0.2 eV per atom above measured ones, but those of Pt's alloys with Cr or Fe (CrPt₃, FePt, FePt₃ and Fe₃Pt) lay about as far below.", "r²SCAN can give a metal moments that are too large, or that the real one lacks, and can choose the wrong order."], "structure": {"cell": {"a": 4.567, "b": 8.593, "c": 12.073}, "sites": [["Hf", "8i", 0, 0, 0.3598], ["Mn", "4a", 0, 0, 0], ["Co", "8e", 0.25, 0.25, 0], ["Co", "16m", 0, 0.1701, 0.1731]], "relaxed_in": "r²SCAN", "before_relaxation": {"source": "a calculated one, made by putting other elements into a structure from the Materials Project or the Crystallography Open Database and relaxing it with the learned potential PET-OMat", "space_group": "C2/m", "cell": {"a": 4.725, "b": 8.179, "c": 6.25, "beta": 106.54}, "sites": [["Hf", "4i", 0.397, 0, 0.7301], ["Mn", "2a", 0, 0, 0], ["Co", "4e", 0.25, 0.25, 0], ["Co", "8j", 0.1278, 0.1677, 0.3455]]}}, "values": {"formation_energy_eV_per_atom": -0.219, "energy_above_hull_meV_per_atom": 54, "cohesive_energy_eV_per_atom": 5.14, "band_gap_eV": 0.0, "states_at_fermi_level_per_eV_per_atom": 0.63, "unenhanced_sommerfeld_coefficient_mJ_per_K2_per_mol_of_atoms": 1.49, "density_g_per_cm3": 10.73, "volume_Å3_per_atom": 13.16, "magnetic_order": "ferromagnetic", "kind_of_order_is_decided_in_this_method": true, "net_moment_μB_per_formula_unit": 11.2, "formation_energy_with_spin_orbit_eV_per_atom": -0.223, "band_gap_with_spin_orbit_eV": 0.0, "states_at_fermi_level_with_spin_orbit_per_eV_per_atom": 0.65, "dimensions_of_bonding": 3, "is_polar": false, "nearest_neighbours_Å": {"Co–Co": 2.28, "Mn–Co": 2.43, "Hf–Co": 2.69}, "neighbours": {"Hf": "12 Co at 2.69 to 2.96 Å, 2 Mn at 2.84 Å and 3 Hf (1 at 3.39 and 2 at 3.50 Å)", "Mn": "8 Co (4 at 2.43 and 4 at 2.55 Å) and 4 Hf at 2.84 Å [icosahedron]", "Co1": "6 Co (2 at 2.28 and 4 at 2.48 Å), 2 Mn at 2.43 Å and 4 Hf at 2.96 Å [icosahedron]", "Co2": "8 Co at 2.31 to 2.94 Å, 1 Mn at 2.55 Å and 4 Hf (1 at 2.69, 2 at 2.74 and 1 at 2.86 Å)"}, "lowest_mixture_of_other_formulas": [{"formula": "HfMnCo4", "space_group": "F-43m", "share_of_atoms": 0.667, "formation_energy_eV_per_atom": -0.26, "structure_is_from": "OQMD"}, {"formula": "Hf6Co23", "space_group": "Fm-3m", "share_of_atoms": 0.19, "formation_energy_eV_per_atom": -0.211, "structure_is_from": "the Materials Project"}, {"formula": "HfCo", "space_group": "Pm-3m", "share_of_atoms": 0.144, "formation_energy_eV_per_atom": -0.412, "structure_is_from": "the Materials Project"}], "energy_above_that_mixture_meV_per_atom": 54}, "notes_on_the_results": {"notes": ["The crystal's relaxation began in space group C2/m with 9 atoms in the primitive cell, and ended within 0.03 Å of the higher symmetry of space group Fmmm."]}, "run_times": {"relaxation_and_ground_state": ["The learned potential PET-OMat, first guess at the structure, which DFT may not use (9 atoms): 8 s on 4 vCPUs (Intel Xeon).", "r²SCAN single point, 11 runs: from 9 s (9 atoms, 480 k-points, light settings) to 2.4 min (18 atoms, 240 k-points, spin-polarised, light settings) on 4 vCPUs, summing to 9.6 min.", "r²SCAN single point (9 atoms, 480 k-points, spin-polarised, light settings): 3 s on one H100 GPU.", "r²SCAN single point, 5 runs (spin-polarised): from 11 s to 25 s (both of those: 18 atoms, 240 k-points, light settings) on 16 vCPUs (AMD EPYC), summing to 89 s.", "r²SCAN relaxation, 5 runs (spin-polarised): from 28 s (18 atoms, 192 k-points, 7 steps) to 78 s (9 atoms, 384 k-points, 10 steps) on 16 vCPUs, summing to 4.0 min.", "r²SCAN relaxation (9 atoms, 324 k-points, spin-polarised, 5 steps): 36 s on 4 vCPUs (AMD EPYC 9R45).", "r²SCAN relaxation (18 atoms, 192 k-points, spin-polarised, 4 steps): 5 s on one H100 GPU.", "r²SCAN single point (9 atoms, 480 k-points, spin-polarised, light settings): 89 s on 4 vCPUs (Intel Xeon 6975P-C).", "r²SCAN single point (18 atoms, 240 k-points, spin-polarised, light settings): 4.5 min on one H100 GPU.", "r²SCAN single point, with its SCF unconverged (18 atoms, 240 k-points, spin-polarised, light settings): 4.7 min on 16 vCPUs (AMD EPYC).", "r²SCAN single point with band energies (9 atoms, 768 k-points, bands at 313 k-points, spin-polarised): 22 s on 16 vCPUs (AMD EPYC).", "r²SCAN single point with density of states (9 atoms, 192 k-points, 1,536-point k-mesh for the density of states, spin-polarised): 43 s on 4 vCPUs (AMD EPYC 9R45).", "r²SCAN+SOC single point with density of states (9 atoms, 192 k-points, 1,536-point k-mesh for the density of states): 2.4 min on 16 vCPUs (AMD EPYC).", "Together these used 4.3 vCPU-hours and 4.6 min of an H100."]}}